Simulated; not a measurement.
{"property": "binding of a point defect to a dislocation", "host": "ZnS", "host_structure": "zinc-blende", "dislocation": "perfect screw dislocation", "burgers_vector": "1/2⟨110⟩, 3.81 Å long", "line": "⟨110⟩", "form": "shuffle set, in the middle of a six-membered ring (rings as seen along the line)", "defect": "S in place of Zn", "series": ["Substitutes for Zn, and its vacancy, at the perfect screw dislocation (shuffle set) in ZnS, by defect", "S in place of Zn at the dislocations of ZnS, by dislocation"], "definition": "The defect's energy in the perfect crystal less that at its best place found at the core, each over the same cell without it, so that a positive value means attraction. The defect is defined by the atoms added and removed, and may take any shape. The main value has the Fermi level at the middle of each method's own gap, and on each side the charge that HSE06 makes stable there, among those found. The cores' own bands keep their filling.", "cell": "A periodic cell of 576 atoms, 15.2 Å long along the line, has two straight dislocations of opposite sign. Each lies 19 Å from the nearest other, and the cell was strained to cancel its mean stress, except along the line. They were begun undissociated, and the cell is too small for widely split partials. One dislocation takes the defect.", "method": "Plane-wave PAW DFT in our DFT code, at 0 K, with no vibrations or spin–orbit coupling. Every run has a cutoff of 330 eV (the middle of its fade, and below the program's default for many elements) and Gaussian smearing of 0.01 eV. r²SCAN relaxed the structures, at its own lattice. The values in HSE06 and a dielectric-dependent r²SCAN hybrid (18.4% exact exchange, which is 1/ε∞ in r²SCAN) are single points on those. Each supercell's energy follows our DFT code's search for lower electronic states, magnetic ones included. The reference is a perfect supercell of 576 atoms with the same length along the line. Forces are under 0.02 eV/Å, at the k-point (¼, ¼, ¼). Charged cells have Kumagai and Oba's correction, with r²SCAN's static permittivity (a mean of 8.5), and the two cells are aligned by the potential at the atoms farthest from the cores. A charge counts only where our own test finds its carriers bound to the defect, and not spread through the cell or along a core. A carrier that only a hybrid's own relaxation would trap is missed.", "search": "At the core the learned potential PET-MAD made 58 relaxations, from unlike sites and from random leaps. At each charge of the main search another learned potential relaxed 38 starts. DFT relaxed 37 structures: the lowest of those and some sites picked for their strain or bonding, and at other charges its own lowest and some with a bond opened. The perfect crystal was searched likewise, with 19 in DFT.", "known_errors": "This kind of calculation missed its small check against measurements. In Si, r²SCAN binds neutral O 44% and neutral B 90% more strongly than measured, and neutral Au 53% more weakly, though measurements average over sites. A weaker check of sites, mostly against images of nitride alloys, passed with 9 of 10: in eight cases in GaN, AlN and diamond (four from one experiment) r²SCAN puts the solute on the observed side of the core, as its size alone would, and in GaN it picks the dislocation that gathers more Al, but not the one that gathers more Mg. Binding energies in other hosts, and the charge levels, are unchecked. In 15 repeats, a cell with 1.8 times the atoms changed r²SCAN's binding by 0.025 eV (3%) on average, and by up to 0.08 eV (20%) for a charged dopant in GaAs. In 5, a longer line changed it by 0.016 eV (1%) on average. In 29 random cases, two searches from different seeds, one twice as wide and neither with exchanges of atoms, gave main values within 0.05 eV in 25. For a vacancy and an interstitial in SiC they differed by 0.6 and 0.7 eV (19 and 66%). In 6 cases the energy at some charge differed by over 0.1 eV, so the other charges and the levels are less sure. On 67 bindings in 14 semiconductors, r²SCAN in VASP differed by 0.024 eV (2%) on average, and at most by 0.18 eV (43%), for Cu in InP. That leaves out five in which VASP ended in another spin state, and those in which it gave no value. In 58 tests of r²SCAN, PBEsol and RPBE on small cells, these settings gave forces within 0.5% of those at 600 eV with the default cores.", "doubts": ["Some of these results are doubtful; see the notes after them."], "charge": {"at_the_core": -2, "in_the_perfect_crystal": 0}, "binding_energy_eV": {"r²SCAN": 2.44, "HSE06": 2.13, "dielectric-dependent r²SCAN hybrid": 2.45}, "agreement": "All find attraction. They span 0.32 eV, or 14% of their mean size.", "by_charge": {"+2": {"r²SCAN at the core": "3 S at 2.04–2.18 Å, 0.0 μB, but not stable while the clean core is neutral, so the core itself may hold these carriers", "r²SCAN in the perfect crystal": "2 S at 2.10–2.11 Å, 0.0 μB, and metastable, as freeing carriers to a band gains 0.18 eV"}, "+1": {"r²SCAN at the core": "1 S + 2 Zn at 2.07–2.45 Å, 1.0 μB", "r²SCAN in the perfect crystal": "2 S at 2.13 Å, 1.0 μB", "binding_eV": {"r²SCAN": 1.85, "HSE06": 1.79}}, "0": {"r²SCAN at the core": "1 S + 2 Zn at 2.06–2.44 Å, 0.0 μB", "r²SCAN in the perfect crystal": "3 S at 2.34–2.35 Å, 0.0 μB", "binding_eV": {"r²SCAN": 1.99, "HSE06": 1.95}}, "−1": {"r²SCAN at the core": "1 S + 2 Zn at 2.03–2.35 Å, 1.0 μB", "r²SCAN in the perfect crystal": "1 S at 2.09 Å, 1.0 μB", "binding_eV": {"r²SCAN": 2.1}}, "−2": {"r²SCAN at the core": "1 S + 2 Zn at 2.10–2.34 Å, 0.0 μB", "r²SCAN in the perfect crystal": "1 S + 2 Zn at 2.13–2.40 Å, 0.0 μB", "binding_eV": {"r²SCAN": 3.05, "HSE06": 2.97}}}, "charge_levels": {"about": "Transitions between the charges that count, in eV above the perfect crystal's valence edge, so with no shallow, hydrogen-like ones. HSE06 has only the charges that r²SCAN makes stable in or near its gap, at the core or in the crystal. The core's are given only within the window in which the clean core stays neutral, as judged by the clean array's bands and by opening a bond to trap two carriers. Here it's narrowed by a deeper trap, which separate runs found by relaxing a guest's charged form without the guest.", "r²SCAN": {"crystal's_gap": 2.71, "in_the_perfect_crystal": {"+1/0": 0.29, "0/−1": 1.5, "−1/−2": 1.82}, "window": [0.12, 2.52], "at_the_core": {"+1/0": 0.16, "0/−2": 1.13}, "binding_eV_with_the_Fermi_level_at_the_window's_ends": [1.85, 3.05]}, "HSE06": {"crystal's_gap": 3.38, "in_the_perfect_crystal": {"+2/+1": 0.19, "+1/0": 0.7, "0/−1": 1.96, "−1/−2": 2.26}, "window": [0.43, 3.19], "at_the_core": {"+1/0": 0.54, "0/−2": 1.6}, "binding_eV_with_the_Fermi_level_at_the_window's_ends": [1.82, 2.97]}}, "by_place": {"about": "r²SCAN's binding at each unlike place that it relaxed, with the charge 0 there and in the perfect crystal.", "columns": ["x from the core's middle (Å)", "y", "the clean site's volume (% over the crystal's)", "nearest atoms", "binding (eV)"], "rows": [[-0.8, -1.6, 0.5, "1 S + 2 Zn at 2.06–2.44 Å", 1.99], [0.8, 2.8, 0.8, "2 S + 1 Zn at 2.06–2.54 Å", 1.94], [0.7, 2.7, 0.8, "2 S at 2.07–2.16 Å", 1.9], [0.9, 2.2, 0.8, "2 S at 2.05–2.21 Å", 1.83], [1.4, 1.3, 0.8, "1 S + 2 Zn at 2.10–2.42 Å", 1.66], [1.1, -1.4, 0.8, "2 S at 2.10–2.13 Å", 1.6], [-0.3, 1.5, 0.8, "2 S at 2.06–2.14 Å", 1.51], [-0.2, 2.6, 0.8, "2 S at 2.07–2.12 Å", 0.75], [-4.3, -4.7, 0.9, "2 S at 2.13–2.19 Å", 0.61], [-3.6, 2.6, -2.5, "2 S at 2.10–2.11 Å", 0.61], [9.9, -7.0, 0.0, "3 S at 2.21–2.59 Å", -0.01, "between the dislocations"]]}, "structures_in_r²SCAN": {"about": "Of the main states. Atoms are given in Å from the guest, with z along the line, and at the core y normal to {111}. The crystal's nearest neighbours are 2.33 Å apart. A Löwdin charge depends on its basis, and suits only a comparison of the two places.", "clean_core": {"period_ang": 3.81, "in_7.62_ang_of_line": {"rings_of_3_4_5_or_7_atoms": {}, "atoms_without_their_four_usual_neighbours": {}}, "shortest_and_longest_bonds_ang": {"Zn–S": [2.28, 2.53]}, "least_and_greatest_bond_angle_deg": [91, 132]}, "at_the_core": {"ang_from_the_core's_middle": 1.9, "clean_site's_Voronoi_volume_percent_over_the_crystal's": 0.8, "clean_site's_neighbours": {"S": 4}, "electron's_potential_energy_at_the_clean_site_over_the_far_atoms'_eV": -0.09, "nearest_atoms": "1 S + 2 Zn at 2.10–2.34 Å", "ang_off_its_site": 1.95, "host_atoms_that_moved_over_0.3_bonds": 2, "Lowdin_charge_e": -0.45, "moment_added_to_the_cell_muB": 0.0, "charge_correction_eV": 0.37, "atoms": ["S 0.00 0.00 0.00", "S -0.13 -0.05 2.09", "Zn 2.16 0.81 0.26", "Zn 0.02 -2.22 -0.73", "S 0.04 -0.17 -3.26", "S -3.43 0.22 0.00", "S -1.35 3.17 -0.80", "S 1.16 -3.13 1.19", "S 3.31 0.04 -1.66", "Zn -0.05 -2.25 2.95", "S 1.98 3.15 0.72", "S 3.16 0.06 2.24", "S -2.20 -2.91 -1.33", "Zn -1.66 1.07 3.38", "Zn -3.38 -2.03 0.46", "Zn 2.08 0.81 -3.48", "Zn 0.77 3.93 -1.11", "S 1.19 -3.12 -2.53"]}, "in_the_perfect_crystal": {"nearest_atoms": "3 S at 2.34–2.35 Å", "ang_off_its_site": 0.8, "host_atoms_that_moved_over_0.3_bonds": 0, "Lowdin_charge_e": 0.07, "moment_added_to_the_cell_muB": 0.0, "relaxation_volume_from_the_cell's_pressure_ang3": 9.3, "atoms": ["S 0.00 0.00 0.00", "S -0.70 2.23 0.00", "S 0.46 -1.08 -2.04", "S 0.47 -1.08 2.04", "S -3.03 -1.07 0.00", "Zn 1.53 2.91 0.00", "Zn 2.65 -0.25 1.93", "Zn 2.65 -0.25 -1.94", "S 2.57 2.08 1.91", "S 2.57 2.08 -1.92", "S 3.68 -1.05 0.00", "Zn -1.90 2.84 1.94", "Zn -1.91 2.84 -1.95", "Zn 0.31 -3.43 -1.90", "Zn 0.32 -3.44 1.90", "Zn -0.81 -0.26 3.85", "Zn -0.81 -0.26 -3.85"]}}, "notes_on_the_results": {"doubts": ["Atoms over two bonds from the defect moved by up to 0.7 Å, so the core has shifted or been rebuilt, and the value holds for one defect in each 15 Å of line."]}, "run_times": ["r²SCAN relaxation of the host alone in the dipole's cell, with a search for lower electronic states, in our DFT code (576 atoms): 40 s on one H100.", "a search of a defect's sites and shapes, with the learned potential PET-MAD, 2 runs (576 atoms): 242 to 412 s each on 16 vCPUs (AMD EPYC).", "r²SCAN relaxation of the defect in the dipole's cell, with a search for lower electronic states, in our DFT code, 37 runs (576 atoms): 41 to 282 s each on one H100.", "relaxations with a learned potential, and not DFT, 10 runs (576 atoms): 4 to 17 s each on one shared H100.", "r²SCAN relaxation of the host after the guest has left, in the dipole's cell, with a search for lower electronic states, in our DFT code, 4 runs (576 atoms): 53 to 72 s each on one H100.", "HSE06 single point of the defect in the dipole's cell, with a search for lower electronic states, in our DFT code, 4 runs (576 atoms): 93 to 95 s each on one H100.", "HSE06 single point of the host alone in the dipole's cell, with a search for lower electronic states, in our DFT code (576 atoms): 89 s on one H100.", "r²SCAN relaxation of carriers that the clean core traps, in the dipole's cell, with a search for lower electronic states, in our DFT code, 2 runs (576 atoms): 45 to 57 s each on one H100.", "dielectric-dependent r²SCAN hybrid single point of the defect in the dipole's cell, with a search for lower electronic states, in our DFT code (576 atoms): 131 s on one H100.", "dielectric-dependent r²SCAN hybrid single point of the host alone in the dipole's cell, with a search for lower electronic states, in our DFT code (576 atoms): 123 s on one H100.", "r²SCAN relaxation of the host alone in the perfect supercell, with a search for lower electronic states, in our DFT code (576 atoms): 36 s on one H100.", "r²SCAN relaxation of the defect in the perfect supercell, with a search for lower electronic states, in our DFT code, 19 runs (576 atoms): 41 to 174 s each on one H100.", "HSE06 single point of the defect in the perfect supercell, with a search for lower electronic states, in our DFT code, 5 runs (576 atoms): 87 to 129 s each on one H100.", "HSE06 single point of the host alone in the perfect supercell, with a search for lower electronic states, in our DFT code (576 atoms): 92 s on one H100.", "dielectric-dependent r²SCAN hybrid single point of the defect in the perfect supercell, with a search for lower electronic states, in our DFT code (576 atoms): 125 s on one H100.", "dielectric-dependent r²SCAN hybrid single point of the host alone in the perfect supercell, with a search for lower electronic states, in our DFT code (576 atoms): 130 s on one H100."]}